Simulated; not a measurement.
{"formula": "Ag2SO4", "space_group": "Fd-3m", "property": "orbital make-up of the electronic states", "method": {"name": "r²SCAN, with Löwdin's projections of the states", "program": "our DFT code", "known_error": "In our tests on 61 crystals, our DFT code and VASP agreed within 0.05 eV on a centre and 1 point on a share nine times in ten, but another choice of orbitals often changes a share by 10 to 60% of itself, and typically moves a centre by 0.1 eV, or by 0.3 for an early metal's d and 0.7 for a metal's p."}, "notes": ["Our DFT code projects the states on free atoms' orbitals, made orthogonal by Löwdin's method, and our own script averages over energy, so counts and shares are approximate.", "A shell's centre is the mean energy of the middle 80% of its filled states, over all its element's atoms, and its marks are the means around their 10% and 90% points. Its count includes its share of the bonds, so a formally empty shell has one too.", "What a shell has below the lowest energy that is counted, as in the 2s bands of N, O and F, is left out, so its count can be short.", "Energies are from the valence-band top, and states are counted down to −12 eV. A shell may have gaps between its marks, so its centre is a mean and needn't be a level. Weight in a distant band can pull a mark far out, and the centre too.", "The shares of the highest filled and the lowest empty state are means over any states that are degenerate with them. Those within 0.3 eV can differ, since a flatter band nearby can outweigh that state.", "The remaining notes are on the crystal's structure and ground state.", "r²SCAN puts Cu's and Ag's filled d levels too high, so such a compound's gap is typically 0.8 to 1.5 eV too narrow, and can close."], "caution": "Some of these results are doubtful; see the notes after them.", "values": {"filled_shells": {"Ag 4d": {"electrons_per_atom": 9.9, "centre_eV": -1.91, "lower_mark_eV": -3.5, "upper_mark_eV": -0.8}, "S 3p": {"electrons_per_atom": 1.2, "centre_eV": -7.06, "lower_mark_eV": -7.7, "upper_mark_eV": -3.3}, "O 2p": {"electrons_per_atom": 4.9, "centre_eV": -3.88, "lower_mark_eV": -7.8, "upper_mark_eV": -0.8}}, "shares_within_0.3_eV_of_the_valence_band_top_percent": {"O 2p": 56, "Ag 4d": 43, "the rest": 1}, "shares_within_0.3_eV_of_the_conduction_band_bottom_percent": {"Ag 4d": 7, "O 2p": 3, "the rest": 90}, "shares_of_the_highest_filled_state_percent": {"O 2p": 60, "Ag 4d": 39}, "shares_of_the_lowest_empty_state_percent": {"Ag 4d": 7, "the rest": 93}}, "structure": {"origin_choice": 2, "cell": {"a": 8.874}, "sites": [["Ag", "16c", 0, 0, 0], ["S", "8b", 0.375, 0.375, 0.375], ["O", "32e", 0.2783, 0.2783, 0.2783]], "relaxed_in": "r²SCAN", "starting_structure": "a calculated one from the Open Quantum Materials Database"}, "ground_state": {"method": "r²SCAN", "program": "our DFT code", "energy_above_hull_meV_per_atom": 43, "magnetic_order": "none"}, "notes_on_the_results": {"notes": ["The rest of the states lies in shells that aren't named, such as most elements' outer s, or in no orbital, as between the atoms. At the conduction-band bottom it is so large that the named shells are a poor description. Most metals' empty p shells aren't projected on, so their neighbours' counts and shares take in part of that weight.", "The remaining notes are on the crystal's structure and ground state.", "The crystal lies 43 meV per atom above another structure of this formula, one from the Materials Project in space group Fddd."]}, "run_times": {"this_property": ["Our DFT code, r²SCAN single point with density of states (14 atoms, 5×5×5 k-mesh, 11×11×11 k-mesh for the density of states): 8 s on 16 vCPUs (Intel Xeon)."]}}